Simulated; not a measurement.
{"formula": "RbKCo2Br8", "space_group": "P1", "property": "magnetic ground state among collinear orders", "method": {"name": "r²SCAN+U+rVV10 (U = 2.3 eV on Co)", "program": "dft", "known_error": "On oxides and halides with a U in our tests, it told rightly whether a magnet has a net moment or is an antiferromagnet in 158 of 184, missed measured ordered moments by 0.3 μB on average, and gave an order to 10 of 11 that really have none. Its competing phases and elements may have used any of our builds. Put on one zero, their energies agreed within 0.13 meV per atom in nine of ten, but about one magnetic run in fifty ended in another state."}, "notes": ["The moments are spins alone, and a site's is that within a sphere whose radius is about 0.4 of its atom's shortest bond.", "A label such as Co1 counts that element's sites, in the structure's order.", "In our tests on five chlorides and bromides, the gap in r²SCAN with a U was up to 1.5 eV too narrow.", "With a U, an order of the d orbitals can distort a crystal far more than it really does."], "caution": "Some of these results are doubtful; see the notes after them.", "values": {"magnetic_order": "antiferromagnetic", "kind_of_order_is_decided_in_this_method": true, "net_moment_μB_per_formula_unit": 0.0, "site_moments_μB": {"Co1": [2.79, -2.79], "Co2": [2.79, -2.79], "Br3": [0.17, -0.17], "Br6": [0.17, -0.17], "Br1": [0.16, -0.16], "Br8": [0.16, -0.16], "Br7": [0.14, -0.14], "Br2": [0.15, -0.15], "Br4": [0.14, -0.14], "Br5": [0.14, -0.14]}, "list_of_orders": [{"order": "the ground state's order (spins opposed in half of the Co1–Co2 pairs at 5.86 Å, all at 5.91 Å, none at 6.57 Å, all at 6.60 Å and none at 6.63 Å)", "energy_meV_per_magnetic_atom": -9.6}, {"order": "spins opposed in half of the Co1–Co2 pairs at 5.86 Å, half at 5.91 Å, half at 6.57 Å, half at 6.60 Å and half at 6.63 Å", "energy_meV_per_magnetic_atom": -9.5}, {"order": "spins opposed in half of the Co1–Co2 pairs at 5.86 Å, all at 5.91 Å, all at 6.57 Å, none at 6.60 Å and all at 6.63 Å", "energy_meV_per_magnetic_atom": -9.3}, {"order": "spins opposed in half of the Co1–Co2 pairs at 5.86 Å, none at 5.91 Å, none at 6.57 Å, all at 6.60 Å and none at 6.63 Å", "energy_meV_per_magnetic_atom": -8.9}, {"order": "spins opposed in all of the Co1–Co2 pairs at 5.86 Å, none at 5.91 Å, all at 6.57 Å, all at 6.60 Å and none at 6.63 Å", "energy_meV_per_magnetic_atom": -8.5}, {"order": "parallel spins", "energy_meV_per_magnetic_atom": 0}]}, "structure": {"cell": {"a": 6.941, "b": 6.968, "c": 10.312, "alpha": 109.53, "beta": 90.17, "gamma": 119.49}, "sites": [["Rb", "1a", 0, 0, 0], ["K", "1a", 0.5128, 0.9799, 0.5005], ["Co", "1a", 0.2407, 0.477, 0.7753], ["Co", "1a", 0.7268, 0.4448, 0.2252], ["Br", "1a", 0.0376, 0.4638, 0.328], ["Br", "1a", 0.1511, 0.0826, 0.6735], ["Br", "1a", 0.3047, 0.6151, 0.0175], ["Br", "1a", 0.4124, 0.2238, 0.3083], ["Br", "1a", 0.5487, 0.6993, 0.6902], ["Br", "1a", 0.6246, 0.2473, 0.9837], ["Br", "1a", 0.8115, 0.8356, 0.2886], ["Br", "1a", 0.9319, 0.5006, 0.713]], "relaxed_in": "r²SCAN+U+rVV10 (U = 2.3 eV on Co)", "starting_structure": "a calculated one from the Alexandria database"}, "ground_state": {"method": "r²SCAN+U+rVV10", "program": "dft", "energy_above_hull_meV_per_atom": 131}, "notes_on_the_results": {"notes": ["By their coarse meshes of k-points, the list's energies can be several meV off.", "The crystal's relaxation began in space group R-3 with 12 atoms in the primitive cell, and didn't keep that symmetry.", "Spins are opposed in half of the Co1–Co2 pairs at 5.86 Å and in all at 5.91 Å. The spins form (100) layers 2.9 to 3.0 Å apart, two up and two down.", "This is the lowest state found from 18 collinear starts. The list's distances and energies, per Co, are from rougher runs with fewer k-points, on the structure relaxed from parallel spins. With the full k-points, and relaxed only where that promised a gain, this state lies 9.6 meV per Co below parallel spins. Relaxing this order promised next to no gain, so its structure is the one to which the parallel start relaxed. The list leaves out further states, from −8.6 up.", "The electrons with a U may settle in several states, and this is the lowest that a search found in this cell. The orbitals with a U have less symmetry than the starting structure, and the atoms were free to follow. A run that starts from free atoms' orbitals, with high parallel spins, ends instead in a metal. That lies 41 meV per atom above the lowest state that a search of the orbitals finds, with both on a starting guess that a learned potential had relaxed and DFT hadn't."]}}